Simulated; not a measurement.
{"formula": "SrAg2Te2", "space_group": "C2/c", "property": "band gap", "method": {"name": "HSE06, without phonons or spin–orbit coupling, but for the values that name the coupling", "program": "dft", "known_error": "In our tests on 80 compounds of Cu or Ag, HSE06 missed the measured gap by 0.35 eV on average, and was usually too narrow."}, "notes": ["The change that spin–orbit coupling makes to the gap is from HSE06 made self-consistent with it."], "caution": "The crystal's structure or ground state is in some doubt; see the notes after the results.", "values": {"band_gap_eV": 1.74, "gap_type": "direct", "valence_top_at": "Γ", "conduction_bottom_at": "Γ", "least_direct_gap_eV": 1.74, "band_gap_with_spin_orbit_eV": 1.65, "least_direct_gap_with_spin_orbit_eV": 1.65}, "structure": {"cell": {"a": 4.96, "b": 18.001, "c": 6.793, "beta": 91.13}, "sites": [["Ag", "8f", 0.2527, 0.0596, 0.1347], ["Sr", "4e", 0, 0.3113, 0.25], ["Te", "4e", 0, 0.6893, 0.25], ["Te", "4e", 0, 0.9301, 0.25]], "relaxed_in": "r²SCAN+rVV10", "starting_structure": "a calculated one from the Alexandria database"}, "ground_state": {"method": "r²SCAN+rVV10", "program": "dft", "energy_above_hull_meV_per_atom": 92, "band_gap_eV": 1.33, "band_gap_with_spin_orbit_eV": 1.26, "magnetic_order": "none"}, "notes_on_the_results": {"notes": ["The remaining notes are on the crystal's structure and ground state.", "Another structure of this formula, one from OQMD in space group P-3m1, lies 71 meV per atom below the crystal."]}, "run_times": {"this_property": ["HSE06 single point with band energies, 2 runs (10 atoms): 13 s (15 k-points, bands at 1 k-point) and 53 s (48 k-points, bands at 2 k-points) on 16 vCPUs (Intel Xeon).", "HSE06+SOC single point with band energies (10 atoms, 15 k-points, bands at 1 k-point): 53 s on 32 vCPUs (Intel Xeon).", "Together these used 46 vCPU-minutes."]}}